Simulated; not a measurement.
{"formula": "Ca3CoIrO6", "space_group": "C2/c", "property": "dielectric response", "method": {"name": "r²SCAN+U (U = 2.3 eV on Co) finite displacements for the vibrations and the Born charges, by forces and Berry phases, and HSE06 perturbation theory for the electronic permittivity, at 0 K, in its magnetic order and averaged over that order's domains", "program": "dft", "known_error": "In our tests of this method on magnetic insulators in which HSE06 gave a value, most of them with a U, the electronic permittivity was typically 5% from the measured one (12 crystals, whose mean errors reached 10%), and the static one typically 7% (15, many measured at room temperature, whose mean errors reached 21%), but no tested crystal had a moment on a 4d or 5d metal."}, "notes": ["Perturbation theory here doesn't take r²SCAN with spin, so the electronic permittivity is HSE06's, on the same structure.", "The indices and the reflectance, at normal incidence, hold well below the gap and above the vibrations, and the polarisability is by Clausius and Mossotti's relation. A single permittivity is a mean over directions, and the single index and the reflectance follow from the mean electronic permittivity. The principal indices are listed lowest first, and the birefringence is their spread.", "Tensors have x along a and y in the plane of a and b, and a Born tensor is that of the atom at its site's listed position, with a row for each direction of the field. An element's sites are numbered in the structure's order.", "The listed frequencies are harmonic, at Γ and transverse, with each degenerate set given once. Stability away from Γ wasn't calculated.", "The values leave out spin–orbit coupling.", "The remaining notes are on the crystal's structure and ground state.", "With spin–orbit coupling a gap in r²SCAN+U is usually too narrow, so it needn't be nearer the real one than the gap without.", "The magnetic orders were compared without spin–orbit coupling, which is strong on Ir, and can change which is lowest.", "r²SCAN+U can choose the wrong magnetic order, or give one to a crystal that really has none.", "With a U, an order of the d orbitals can distort a crystal far more than it really does."], "caution": "Some of these results are doubtful; see the notes after them.", "values": {"static_permittivity": 14.3, "electronic_permittivity": 4.58, "ionic_permittivity": 9.72, "refractive_index": 2.14, "principal_refractive_indices": [2.029, 2.038, 2.341], "birefringence": 0.311, "reflectance_below_the_gap": 0.132, "electronic_polarisability_Å3_per_formula_unit": 17.2, "static_permittivity_tensor": [[14.1, 0, 0], [0, 13.7, 0], [0, 0, 15.1]], "electronic_permittivity_tensor": [[4.92, 0, 0.65], [0, 4.12, 0], [0.65, 0, 4.71]], "born_charges_e": [{"site": "Ca1", "mean": 2.64, "tensor": [[2.83, 0, -0.3], [0, 2.67, 0], [-0.53, 0, 2.41]]}, {"site": "Ca2", "mean": 2.67, "tensor": [[2.34, 0.08, -0.2], [0.17, 2.85, 0.22], [-0.12, 0.26, 2.83]]}, {"site": "Co", "mean": 1.3, "tensor": [[1.31, 0, 0.17], [0, 1.09, 0], [0.16, 0, 1.49]]}, {"site": "Ir", "mean": 3.32, "tensor": [[3.82, 0.64, 1.78], [0.55, 2.38, -0.66], [1.7, -0.34, 3.76]]}, {"site": "O1", "mean": -1.98, "tensor": [[-2.41, 0.41, -0.04], [0.46, -1.64, -0.22], [0.11, -0.41, -1.9]]}, {"site": "O2", "mean": -2.17, "tensor": [[-1.96, -0.45, -0.52], [-0.59, -2.68, -0.19], [-0.35, -0.22, -1.89]]}, {"site": "O3", "mean": -2.15, "tensor": [[-1.95, -0.18, -0.07], [-0.2, -1.61, 0.65], [-0.3, 0.4, -2.87]]}], "infrared_active_frequencies_cm-1": [105, 125, 134, 147, 149, 155, 170, 172, 180, 210, 213, 240, 243, 251, 253, 256, 294, 303, 309, 316, 317, 357, 361, 368, 383, 396, 489, 537, 550, 556, 579, 604, 605], "permittivity_that_each_adds": [0.26, 0.0, 0.33, 0.09, 0.01, 0.78, 0.18, 0.12, 0.3, 1.81, 1.6, 0.21, 0.11, 0.15, 0.02, 0.22, 0.36, 0.0, 0.33, 0.03, 0.27, 0.64, 0.14, 0.21, 0.07, 0.2, 0.0, 0.21, 0.06, 0.38, 0.27, 0.26, 0.06], "other_optical_frequencies_cm-1": [63, 121, 151, 170, 173, 175, 176, 191, 196, 200, 204, 220, 233, 246, 251, 257, 278, 279, 291, 320, 342, 356, 375, 441, 597, 612, 634, 642, 660, 681], "highest_polar_longitudinal_frequency_cm-1": 697}, "structure": {"cell": {"a": 9.066, "b": 9.193, "c": 6.356, "beta": 91.8}, "sites": [["Ca", "4e", 0, 0.1115, 0.25], ["Ca", "8f", 0.1822, 0.4302, 0.3834], ["Co", "4e", 0, 0.7429, 0.25], ["Ir", "4c", 0.25, 0.25, 0], ["O", "8f", 0.0539, 0.3524, 0.0366], ["O", "8f", 0.1231, 0.0822, 0.91], ["O", "8f", 0.2331, 0.3208, 0.7044]], "relaxed_in": "r²SCAN+U (U = 2.3 eV on Co)", "starting_structure": "a calculated one from the Materials Cloud three-dimensional crystals database, as copied in the data set Massive Atomic Diversity"}, "ground_state": {"method": "r²SCAN+U", "program": "dft", "energy_above_hull_meV_per_atom": 28, "magnetic_order": "antiferromagnetic", "kind_of_order_is_decided_in_this_method": false}, "notes_on_the_results": {"notes": ["Of the 9.72 that the ions add to the mean permittivity, 1.81 comes from the vibration at 210 cm⁻¹ (kinetic energy 71% Ca and 13% Co), 1.60 from that at 213 cm⁻¹ (71% Ca, 12% Ir and 10% Co) and 0.78 from that at 155 cm⁻¹ (71% Ca and 18% Ir). The lowest vibration that adds 0.1 or more is at 105 cm⁻¹ (57% Ir, 27% Co and 10% O), and adds 0.26. The polar vibrations' mean frequency, weighted by what each adds and taken over inverse squares, is 215 cm⁻¹.", "The lowest optical vibration's kinetic energy is 72% Co, 15% O and 14% Ca, and the highest one's 100% O.", "Where the gap without exact exchange is narrow or closed, as it is here, HSE06's electronic permittivity can be far off.", "Whether it has a gap depends on its magnetic state, since it is a metal in at least one other that was tried.", "The structure's symmetry forbids piezoelectricity.", "A comparison in PBEsol, with a U of 3.32 eV on Co and 2.5 eV on Ir, on the crystal relaxed again, gave no result. One of its runs stopped before its end. That relaxation, and any run in PBEsol with phonons or Berry phases, count in this record's times, but not in its values.", "The remaining notes are on the crystal's structure and ground state.", "The crystal's relaxation began in space group R-3c with 22 atoms in the primitive cell, and didn't keep that symmetry.", "The magnetic order is undecided, since the lowest states are too close to rank with confidence.", "The gap depends on the order: in r²SCAN+U and on the same k-points, another state, with a net moment of 4.0 μB per formula unit, has a gap that is 0.07 eV narrower.", "The ground state's band edges weren't searched for again with spin–orbit coupling, so its gap with that may be too wide.", "The crystal has moments on Ir, which has no U, and in our tests on such compounds the gap in r²SCAN+U was typically a third of HSE06's."]}, "run_times": {"this_property": ["r²SCAN+U finite-difference Γ-point phonons with their ground state (44 atoms, 72 k-points, spin-polarised): 1.8 h on 16 vCPUs (AMD EPYC).", "r²SCAN+U single point with Berry-phase polarisation, 67 runs (44 atoms, 120 k-points, spin-polarised): 97 s to 7.8 min each on 16 vCPUs, summing to 5.5 h.", "HSE06 single point (44 atoms, 16 k-points, spin-polarised): 70 min on 16 vCPUs (AMD EPYC).", "HSE06 DFPT permittivity and Born charges with their ground state (44 atoms, 16 k-points, further k-points of its own for the field's response, spin-polarised): 27 min on 32 vCPUs (AMD EPYC).", "PBEsol+U single point, 3 runs (44 atoms, spin-polarised): from 21 s (24 k-points) to 68 s (96 k-points) on 16 vCPUs (AMD EPYC), summing to 1.9 min.", "PBEsol+U search for the lowest filling of the orbitals (44 atoms, 6 k-points, spin-polarised, light settings): 6.4 min on 4 vCPUs (AMD EPYC).", "PBEsol+U relaxation, 2 runs (44 atoms, spin-polarised): 58 s (72 k-points, 2 steps) and 94 s (40 k-points, 10 steps) on 16 vCPUs (AMD EPYC).", "PBEsol+U single point with band energies, 2 runs (44 atoms, 72 k-points, spin-polarised): 86 s (bands at 54 k-points) and 2.2 min (bands at 156 k-points) on 16 vCPUs (AMD EPYC).", "PBEsol+U DFPT Γ-point phonons, permittivity and Born charges with their ground state, unfinished (44 atoms, 72 k-points, spin-polarised): 13 h on 32 vCPUs (AMD EPYC).", "Together these used 553 vCPU-hours."]}}